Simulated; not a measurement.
{"formula": "Pd3Bi2Sb2", "space_group": "C2/m", "property": "Mössbauer parameters", "of": {"nucleus": "121Sb"}, "method": {"name": "r²SCAN", "program": "dft", "known_error": "In our tests its isomer shifts missed 16 measured ones by 0.5 mm/s on average, and its quadrupole couplings missed 83 measured ones of various elements, three of them Sb's, by 10% in the median."}, "notes": ["The parameters are for atoms at rest. Velocities are for the γ ray of 37.13 keV. The coupling is eQVzz, for the ground level's tabulated quadrupole moment Q of −543 mb (Stone, IAEA, INDC(NDS)-0833, 2021).", "The isomer shift is against InSb, from the density at the nucleus by a straight line that is fitted to the measured shifts of 16 sites. In our tests that line put InSb itself at +0.47 mm/s, and not at zero. How well it ranks similar crystals hasn't been tested.", "Spin–orbit coupling is left out, which can move the gradients at and beside Bi and Sb. In our tests it moved some heavy elements' by next to nothing, and Bi's in Bi₂Se₃ by over half.", "Where the asymmetry is near 1, the signs and Vzz's axis say little."], "values": {"sites": {"Sb": {"isomer_shift_mm_per_s": -1.04, "quadrupole_coupling_mm_per_s": -6.23, "Vzz_1e21_V_per_m2": 14.2, "asymmetry": 0.92, "Vzz_axis": "at 74° to its shortest bond (to Pd)"}}}, "structure": {"cell": {"a": 12.984, "b": 4.161, "c": 6.05, "beta": 92.12}, "sites": [["Pd", "2a", 0, 0, 0], ["Pd", "4i", 0.2688, 0, 0.345], ["Bi", "4i", 0.3528, 0, 0.9122], ["Sb", "4i", 0.1008, 0, 0.625]], "relaxed_in": "r²SCAN", "starting_structure": "a calculated one from the Alexandria database"}, "ground_state": {"method": "r²SCAN", "program": "dft", "energy_above_hull_meV_per_atom": 89, "magnetic_order": "none"}, "notes_on_the_results": {"notes": ["By Löwdin's projections, Sb's valence shell holds 1.71 s and 3.29 p electrons, of which the p orbital along the axis of Vzz holds 0.98 electrons, and the two across it 1.15 each on average. These counts move charge from anions to cations, so they compare only between sites with like neighbours, and to about 0.03 electron. In our tests an imbalance of under 0.2 electron followed the gradient poorly. In a few test crystals an s electron was worth about −19 mm/s of shift, and a p electron +1."]}, "run_times": {"this_property": ["r²SCAN single point with electric field gradients, 2 runs (7 atoms): 25 s (1,200 k-points) and 44 s (2,560 k-points) on 16 vCPUs (Intel Xeon).", "r²SCAN single point (7 atoms, 540 k-points): 14 s on 16 vCPUs (Intel Xeon).", "Together these used 22 vCPU-minutes."]}}